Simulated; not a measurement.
{"formula": "Th(AsO4)Cl", "space_group": "C2/m", "property": "Bader charges", "method": {"name": "r²SCAN, with Bader's analysis of the density", "program": "our DFT code", "known_error": "In our tests on over 100 crystals, our DFT code's and VASP's mean charges of an element differed by 0.01 e in the median, and by about 0.3 e at most, in perchlorates, where our DFT code's match a calculation with all the electrons."}, "notes": ["A Bader charge is not an oxidation state: in a salt it's usually smaller, and in an alloy it also counts how the atoms share the space.", "Our own script averages the atoms' charges, and gives any maximum of the density on a bond between two like atoms of a non-metal or metalloid to those atoms.", "The values leave out spin–orbit coupling.", "The remaining notes are on the crystal's structure and ground state.", "The gap in r²SCAN is typically 20 to 30% too narrow, by our tests."], "structure": {"cell": {"a": 10.189, "b": 7.197, "c": 6.812, "beta": 105.19}, "sites": [["Th", "4i", 0.236, 0, 0.1422], ["As", "4i", 0.3636, 0, 0.7325], ["O", "4i", 0.2829, 0, 0.4865], ["O", "4i", 0.4686, 0, 0.229], ["O", "8j", 0.1899, 0.3205, 0.1431], ["Cl", "4i", 0.0209, 0, 0.7674]], "relaxed_in": "r²SCAN", "starting_structure": "a calculated one from the Alexandria database"}, "values": {"mean_charges_e": {"Th": 2.89, "As": 2.9, "O": -1.27, "Cl": -0.71}, "mean_basin_volumes_Å3": {"Th": 17.7, "As": 7.8, "O": 15.9, "Cl": 29.8}}, "ground_state": {"method": "r²SCAN", "program": "our DFT code", "energy_above_hull_meV_per_atom": 0, "magnetic_order": "none"}, "run_times": {"this_property": ["Our DFT code, r²SCAN single point with Bader charges (14 atoms, 180 k-points): 7 s on 16 vCPUs (AMD EPYC)."]}}